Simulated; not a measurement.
{"formula": "CaFeBN", "space_group": "P4/nmm", "property": "relaxed structure and formation energy", "method": {"name": "r²SCAN", "program": "dft", "known_error": "On magnetic metals in our tests, it missed measured formation enthalpies by 0.08 eV per atom and volumes by 2% on average. Its competing phases and elements may have used any of our builds. Put on one zero, their energies agreed within 0.13 meV per atom in nine of ten, but about one magnetic run in fifty ended in another state."}, "notes": ["A learned potential took the relaxation's first steps, and DFT finished it. No distortion of lower symmetry was looked for, except any that an order of spins or orbitals brings, so the crystal may be unstable against one.", "The hull is built from a list of measured and predicted phases of these elements, in the same method. Most of those were relaxed by a learned potential and then loosely by DFT, which in a few left the potential's cell as it was.", "In our tests the cohesive energies of 22 transition metals missed by 0.4 eV per atom on average, and a compound carries its elements' errors in proportion.", "The states at the Fermi level are averaged over about 0.1 eV.", "Our list of phases has no other structure of this formula, so none was compared.", "r²SCAN can give a metal moments that are too large, or that the real one lacks, and can choose the wrong order."], "caution": "Some of these results are doubtful; see the notes after them.", "values": {"formation_energy_eV_per_atom": -0.762, "energy_above_hull_meV_per_atom": 95, "cohesive_energy_eV_per_atom": 5.19, "band_gap_eV": 0.0, "states_at_fermi_level_per_eV_per_atom": 0.29, "unenhanced_sommerfeld_coefficient_mJ_per_K2_per_mol_of_atoms": 0.68, "density_g_per_cm3": 4.14, "volume_Å3_per_atom": 12.11, "magnetic_order": "ferromagnetic", "kind_of_order_is_decided_in_this_method": true, "net_moment_μB_per_formula_unit": 1.98, "dimensions_of_bonding": 3, "is_polar": false, "nearest_neighbours_Å": {"B–N": 1.37, "Fe–B": 2.25, "Ca–N": 2.45}, "neighbours": {"Ca": "5 N (1 at 2.45 and 4 at 2.46 Å) [CaN₅ square pyramid]", "Fe": "4 B at 2.25 Å and 4 Fe at 2.46 Å [FeB₄ tetrahedron, angles 101 to 114°]", "B": "1 N at 1.37 Å and 4 Fe at 2.25 Å", "N": "1 B at 1.37 Å and 5 Ca (1 at 2.45 and 4 at 2.46 Å)"}, "shortest_distances_of_other_pairs_Å": {"Ca–Fe": 3.27, "Ca–Ca": 3.48}, "lowest_mixture_of_other_formulas": [{"formula": "Ca3B2N4", "space_group": "Cmce", "share_of_atoms": 0.562, "formation_energy_eV_per_atom": -1.361, "structure_is_from": "the Materials Project"}, {"formula": "Fe2B", "space_group": "I4/mcm", "share_of_atoms": 0.375, "formation_energy_eV_per_atom": -0.243, "structure_is_from": "the Materials Project"}, {"formula": "Ca", "share_of_atoms": 0.062}], "energy_above_that_mixture_meV_per_atom": 95}, "structure": {"origin_choice": 2, "cell": {"a": 3.475, "c": 8.02}, "sites": [["Ca", "2c", 0.25, 0.25, 0.346], ["Fe", "2a", 0.75, 0.25, 0], ["B", "2c", 0.25, 0.25, 0.8222], ["N", "2c", 0.25, 0.25, 0.6519]], "relaxed_in": "r²SCAN", "before_relaxation": {"source": "a calculated one from the Alexandria database", "space_group": "P4/nmm", "origin_choice": 2, "cell": {"a": 3.479, "c": 7.982}, "sites": [["Ca", "2c", 0.25, 0.25, 0.3451], ["Fe", "2a", 0.75, 0.25, 0], ["B", "2c", 0.25, 0.25, 0.8282], ["N", "2c", 0.25, 0.25, 0.6548]]}}, "notes_on_the_results": {"notes": ["Through its 5 N, Ca shares edges with 8 Ca, and corners with 4 Ca (Ca–N–Ca 179°). That count leaves out Fe and B.", "The formation energy is relative to fcc Ca, ferromagnetic bcc Fe, α-rhombohedral B and N₂ molecules.", "It has no gap, as the valence and conduction bands overlap, by at least 0.64 eV.", "Without a U, r²SCAN may turn an insulating nitride with moments into a metal: in our tests HSE06 opened a gap of over 0.3 eV in 12 of 40 such metals."]}, "run_times": {"relaxation_and_ground_state": ["The learned potential PET-OMat, first guess at the structure, which DFT may not use (8 atoms): 9 s on 4 vCPUs (AMD EPYC).", "r²SCAN single point, 11 runs: from 6 s (8 atoms, 294 k-points, light settings) to 25 s (8 atoms, 864 k-points, spin-polarised) on 4 vCPUs, summing to 2.4 min.", "r²SCAN single point, 10 runs (spin-polarised): from 8 s (16 atoms, 147 k-points, light settings) to 40 s (16 atoms, 512 k-points) on 16 vCPUs, summing to 3.0 min.", "r²SCAN relaxation, 5 runs (spin-polarised): from 11 s (8 atoms, 384 k-points, 7 steps) to 42 s (16 atoms, 192 k-points, 9 steps) on 16 vCPUs (AMD EPYC), summing to 2.1 min.", "r²SCAN single point, 9 runs (spin-polarised): from 18 s (8 atoms, 300 k-points, light settings) to 74 s (8 atoms, 864 k-points) on 4 vCPUs, summing to 4.1 min.", "r²SCAN relaxation, 2 runs (8 atoms, spin-polarised): 40 s (384 k-points, 5 steps) and 51 s (864 k-points, 3 steps) on 16 vCPUs (AMD EPYC).", "r²SCAN single point with band energies, 2 runs (8 atoms, 1,024 k-points, spin-polarised): 13 s (bands at 680 k-points) and 16 s (bands at 207 k-points) on 16 vCPUs (AMD EPYC).", "r²SCAN single point with band energies, 2 runs (8 atoms, 1,024 k-points, spin-polarised): 16 s (bands at 27 k-points) and 17 s (bands at 10 k-points) on 4 vCPUs (AMD EPYC).", "Together these used 2.4 vCPU-hours."]}}